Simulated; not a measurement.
{"material": "amorphous P₁₀Te₆₄Se₂₆", "nominal_atomic_percent": {"P": 10.0, "Se": 26.0, "Te": 64.0}, "how_its_cells_were_made": "A learned potential (a NEP) cooled 6 melts of about 100 atoms (starting temperature 1200 K) at 0.7 K/ps, under 0.3 GPa, and another, PET-MAD, annealed them. VASP, in r²SCAN+rVV10 without spin, then relaxed each glass's atoms and volume at 0 K. The melts were cooled under a load, which was chosen to bring six trial glasses near their measured densities. So fast a quench leaves more disorder than a real glass has, and the composition may really crystallise or unmix.", "cell": "Number 5 of 6. One cell's values scatter about the glass's.", "atoms_in_the_cell": {"P": 10, "Se": 26, "Te": 64}, "structure": {"method": "A learned potential's quench, last relaxed in r²SCAN+rVV10 by our DFT code.", "cubic_cell_side_angstrom": 15.033, "positions_angstrom": {"P": [[5.98, 5.04, 11.88], [10.08, 1.0, 3.42], [4.06, 8.03, 5.24], [3.72, 5.46, 14.53], [7.24, 6.06, 10.29], [4.52, 6.86, 8.3], [1.24, 3.0, 13.9], [2.72, 6.46, 2.61], [1.14, 10.46, 14.27], [13.89, 9.58, 8.3]], "Se": [[9.21, 1.15, 5.45], [10.61, 0.93, 11.04], [0.48, 10.76, 7.48], [3.03, 6.03, 4.82], [5.89, 13.92, 13.25], [3.16, 6.23, 10.01], [6.07, 7.94, 9.6], [12.66, 10.67, 9.9], [2.89, 12.7, 6.59], [0.98, 1.4, 12.34], [6.24, 0.25, 2.17], [3.31, 9.52, 3.87], [3.47, 8.7, 7.35], [10.88, 12.31, 12.28], [3.09, 4.01, 12.86], [12.53, 8.79, 6.78], [10.86, 10.06, 3.49], [0.63, 7.49, 2.72], [14.44, 4.31, 13.4], [14.13, 10.93, 13.35], [5.45, 6.63, 13.43], [1.15, 11.56, 1.22], [7.97, 4.17, 12.68], [6.66, 4.42, 8.87], [15.0, 7.91, 9.42], [11.14, 14.04, 3.15]], "Te": [[8.15, 1.3, 10.67], [5.02, 11.92, 4.63], [9.4, 9.98, 7.25], [5.37, 9.71, 1.06], [2.8, 2.03, 9.78], [11.9, 2.72, 4.08], [3.81, 12.45, 8.93], [2.81, 12.14, 13.39], [0.41, 14.98, 2.42], [9.65, 11.73, 5.02], [13.83, 6.21, 6.18], [13.24, 14.3, 4.78], [5.15, 0.93, 8.39], [7.0, 11.23, 2.7], [13.73, 11.04, 1.98], [13.55, 7.33, 11.43], [10.12, 5.44, 1.24], [12.09, 5.19, 10.53], [2.37, 0.95, 4.66], [6.59, 7.77, 5.17], [14.23, 13.46, 13.09], [4.99, 1.26, 13.08], [4.35, 10.31, 11.99], [11.03, 5.96, 13.65], [6.86, 2.73, 14.49], [4.87, 1.78, 5.85], [15.02, 7.03, 0.27], [7.11, 10.38, 13.98], [6.5, 4.41, 2.66], [14.7, 3.66, 5.08], [9.81, 6.24, 4.76], [6.92, 13.84, 10.78], [9.16, 0.03, 14.69], [0.4, 13.42, 10.61], [14.32, 2.21, 7.39], [8.9, 7.89, 13.34], [13.77, 2.97, 11.29], [9.68, 8.59, 10.77], [4.56, 13.72, 1.14], [9.16, 3.58, 8.25], [10.14, 6.02, 7.47], [11.64, 12.33, 8.33], [2.52, 0.51, 0.59], [6.75, 14.14, 4.82], [1.88, 4.15, 2.08], [1.03, 14.76, 6.78], [2.42, 10.21, 9.89], [13.48, 0.82, 0.54], [4.32, 2.62, 2.26], [2.37, 7.58, 14.05], [6.87, 10.98, 8.04], [7.68, 13.59, 7.59], [8.04, 7.3, 1.47], [12.92, 3.35, 1.5], [8.82, 11.24, 11.18], [11.01, 1.7, 13.5], [9.53, 9.7, 1.26], [11.41, 1.7, 7.06], [10.72, 12.78, 14.79], [6.58, 5.05, 5.35], [12.51, 6.58, 3.82], [1.88, 4.37, 8.78], [13.41, 14.53, 9.17], [14.15, 11.66, 4.6]]}}, "density": {"method": "The volume that VASP's r²SCAN+rVV10 gave after the learned potential's quench.", "known_error": "It was about 4% under the measured density in 32 chalcogenide glasses and films.", "g_per_cm3": 5.15}, "thermal_conductivity": {"method": "Calculated by the harmonic theory of Allen and Feldman, in r²SCAN+rVV10 without spin, by our plane-wave PAW DFT code. That relaxed the cell's atoms again at its volume, to 0.003 eV/Å, and found its force constants by perturbation theory, at 300 eV and Γ. They were interpolated to 4×4×4 wavevectors. The long-ranged forces of the Born charges are left out in this cell, where the filled and empty levels at that k-point, which may be a defect's, lie within 0.5 eV, and the levels there are smeared by 0.05 eV. A mode's diffusivity sums its couplings to the others by the heat flux, and we gave that sum's delta function a Gaussian's standard deviation of 0.28 meV, which is four spacings of the lower half of the modes. The modes have Bose–Einstein statistics, and the structure is frozen at every temperature. Anharmonicity, the long free paths of sound waves, any electrons' heat and a film's interfaces are left out.", "known_error": "It usually reads low, and it failed its check on changes. For about 35 chalcogenide glasses and films at room temperature, it gave a median of about 0.75 of the measured value, and 0.6 to 1.15 for eight in ten. Most bulk selenides read about 0.7, as did Ge₂Sb₂Te₅, the best-measured film, while one laboratory's films and two Te-rich glasses mostly read high. It followed the changes among bulk Ge–Ga–Se glasses, but among like tellurides it did worse than assuming none. Other temperatures are unchecked, and many such glasses soften or crystallise below 600 K.", "at_300_k_w_per_m_k": 0.13, "along_x_y_and_z_at_300_k_w_per_m_k": [0.126, 0.131, 0.132], "by_temperature_w_per_m_k": {"100 K": 0.123, "150 K": 0.127, "200 K": 0.128, "250 K": 0.129, "300 K": 0.13, "400 K": 0.13, "500 K": 0.13, "600 K": 0.13}}, "run_times": ["r²SCAN+rVV10 relaxation, perturbation theory and Allen–Feldman sums in our DFT code (100 atoms): 3,391 s on 16 vCPUs (AMD EPYC)."]}